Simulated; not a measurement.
{"formula": "GeSi", "space_group": "F-43m", "property": "point defect", "of": {"defect": "In on Ge's site"}, "method": {"name": "r²SCAN supercell at one k-point, searched from several starting structures in PBEsol, corrected for its size, and set against HSE06's band edges, with the energies of the states that are stable or nearly so from a larger supercell of 128 atoms", "program": "VASP 6.6.1, with our DFT code for the band edges and the permittivity, and pydefect 0.10.1 for the correction", "known_error": "Twenty-four acceptors' levels were 0.26 eV from measured ones on average, and mostly too deep; formation energies were 0.5 eV off for Schottky and Frenkel pairs, nearly all in halides, and a like calculation of neutral oxygen vacancies was 0.8 eV off; those tests had no larger supercell, with which 21 acceptors' error fell from 0.22 to 0.16 eV."}, "notes": ["Charges from +1 to −1 were calculated, in a supercell of 54 atoms whose images lie 11.8 Å apart. There, at one mean-value k-point, away from Γ, VASP relaxed eight defect structures with PBEsol, and then, with r²SCAN, the best at each charge that the defect held. A relaxation stops, often at its first step in the second functional, once it is predicted to gain under 4 meV more in the first or 8 meV in the second, and that gain is counted. One that runs out of steps may have up to 50 meV left. The size correction (after Kumagai and Oba) uses a static permittivity of 13.0.", "Only the nearest neighbours are listed, so longer bonds may be left out."], "caution": "Some of these results are doubtful; see the notes after them.", "values": {"host_band_gap_eV": 1.1, "stable_charges": [0, -1], "transition_levels": [{"charges": "0/-1", "above_valence_band_eV": 0.14, "below_conduction_band_eV": 0.95}], "formation_energy_with_fermi_level_at_valence_band_top_eV": {"0": 1.5, "-1": 1.65}, "formation_energy_with_fermi_level_in_mid_gap_eV": 1.1, "growth_for_these_energies": {"favours_the_defect": "most", "chemical_potentials_from_elements_at_0_K_eV": {"In": 0.0, "Ge": 0.0}, "in_equilibrium_with": ["the phases into which the crystal would decompose, in its place", "elemental Ge", "elemental In"]}, "unpaired_electrons": {"0": 1, "-1": 0}}, "structure": {"cell": {"a": 5.545}, "sites": [["Ge", "4a", 0, 0, 0], ["Si", "4c", 0.25, 0.25, 0.25]], "relaxed_in": "r²SCAN", "starting_structure": "a calculated one from the Materials Project"}, "ground_state": {"method": "r²SCAN", "program": "our DFT code", "energy_above_hull_meV_per_atom": 13, "magnetic_order": "none"}, "notes_on_the_results": {"notes": ["Aligned by the mean electrostatic potential, HSE06's valence-band top lies 0.20 eV below r²SCAN's, and its conduction-band bottom 0.13 eV above r²SCAN's, whose gap is 0.78 eV with the supercell's settings. Unless it is said below, a deep level stays put while those edges move, so its depth changes by that edge's shift.", "With r²SCAN, VASP also relaxed the states that are stable or nearly so in a larger supercell, of 128 atoms whose images lie 15.7 Å apart, and corrected them likewise. That changed their energies by 0.00 eV at +1, −0.01 eV at 0 and −0.07 eV at −1. The results include those changes, while the structures and any other state's energy are the first cell's. Counting from the valence-band top, the first cell alone gave (0/−1) at 0.21 eV.", "At a charge of 0 the hole has a wide orbital made of the band's own states, so that hole's energy is counted from the valence-band top, and moves with it from r²SCAN to HSE06.", "At a charge of −1, it has 4 Si at 2.50 Å, where Ge had 4 Si at 2.40 Å. At a charge of 0, with one unpaired electron and 44% of the atoms' spin on one In, three Si and two Ge, it has 4 Si at 2.49 to 2.54 Å, where Ge had 4 Si at 2.40 Å.", "These energies put the crystal 13 meV per atom above its competing phases of other formulas, which is within the functional's error, so it is taken as level with them, which narrows the chemical potentials' range or fixes them.", "With the Fermi level at the valence-band top, the formation energy is 1.53 eV at a charge of +1. By these runs that charge is never stable, and in a larger cell the defect may not keep it.", "Another form of this crystal is 5 meV per atom lower, so this one may be unstable to a distortion that this supercell can't hold.", "The functionals r²SCAN, HSE06 and DD-RSH-CAM agree that this defect can turn negative (an acceptor level), and that it is stable at a charge of 0 and −1. A level counts here however deep it is, and needn't dope the crystal. Further charges may be stable in HSE06 and DD-RSH-CAM. No level has a value in two of them. These results aren't independent: each hybrid starts from r²SCAN's structures and spins and tries no other charge, and r²SCAN takes HSE06's band edges.", "Across a series of dopants on Ge's site in this crystal, r²SCAN, HSE06 and DD-RSH-CAM mostly agree on the trend of the levels that all three give as values. Among 18 dopants, 131 pairs of those levels have the same charges and lie at least 5% of the gap apart in some functional, and all three put 125 of these pairs in the same order. That leaves out any level that one of them doesn't settle, on which they may agree less. On whether a dopant can turn positive, negative, both or neither anywhere in the gap, they agree for 22 of the 24 whose stable charges all three give.", "The remaining notes are on the crystal's structure and ground state.", "At its size, the gap in r²SCAN is typically 20 to 40% too narrow, by our tests, and can be under half the real one."]}, "run_times": {"this_property": ["Our DFT code, r²SCAN single point (2 atoms, 6×6×6 k-mesh): 2 s on 4 vCPUs (AMD EPYC 9R05).", "Our DFT code, HSE06 single point with band energies (2 atoms, 7×7×7 k-mesh, bands at 3 k-points): 6 s on 16 vCPUs (AMD EPYC).", "Our DFT code, r²SCAN single point with band energies (2 atoms, 432 k-points, bands at 4 k-points): 3 s on 4 vCPUs (Intel Xeon 6975P-C).", "Our DFT code, r²SCAN DFPT Γ-point phonons, permittivity and Born charges with their ground state (2 atoms, 7×7×7 k-mesh, 10×10×10 k-mesh for the density and further k-points of its own for the field's response): 12 s on 4 vCPUs (Intel Xeon 6975P-C).", "pydefect, finite-size charge corrections, 11 runs: 1 to 5 s each on 4 vCPUs (AMD EPYC), summing to 23 s.", "Its runs, timed or not, include those on the perfect crystal, and any on an element, but not those behind its hull of competing phases."]}}